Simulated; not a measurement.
{"formula": "Cs3BaGe2Cl9", "space_group": "P-3m1", "property": "refractive index and optical absorption", "method": {"name": "r²SCAN+rVV10 by independent particles, moved to HSE06's gap, without excitons, local fields, phonons or spin–orbit coupling", "program": "dft", "known_error": "In our tests on 54 crystals with direct gaps over 1.2 eV, it missed the refractive index measured below the gap by 3% on average, while Abbe numbers were about a quarter too high, and absorption near the edge was often only half the measured."}, "notes": ["The onsets share the error of HSE06's gap. In our tests on 31 oxides and halides of Zn, Cd, Ga, In, Ge, Sn or Sb, HSE06's gap was nearly always narrower than the measured one, by 0.55 eV on average.", "The remaining notes are on the crystal's structure and ground state.", "The gap of a halide in r²SCAN+rVV10 is typically 25 to 35% too narrow, by our tests."], "caution": "Some of these results are doubtful; see the notes after them.", "values": {"refractive_index_at_long_wavelengths": 1.9, "electronic_permittivity": 3.61, "refractive_index_at_589_nm": 1.99, "refractive_index_at_589_nm_by_polarisation": {"across c": 1.99, "along c": 1.98}, "birefringence_at_long_wavelengths": 0.003, "birefringence_at_589_nm": 0.009, "abbe_number": 13, "onset_of_direct_absorption_at_1_per_μm_eV": 3.34, "onset_above_band_gap_eV": 0.02, "onset_of_direct_absorption_at_10_per_μm_eV": 3.65, "direct_absorption_at_589_nm_per_μm": 0, "efficiency_of_an_ideal_solar_cell_0.5_μm_thick_by_direct_absorption_percent": 2.0}, "structure": {"cell": {"a": 7.652, "c": 9.709}, "sites": [["Cs", "1a", 0, 0, 0], ["Cs", "2d", "1/3", "2/3", 0.2983], ["Ba", "1b", 0, 0, 0.5], ["Ge", "2d", "1/3", "2/3", 0.846], ["Cl", "3e", 0.5, 0, 0], ["Cl", "6i", 0.1756, 0.8244, 0.6885]], "relaxed_in": "r²SCAN+rVV10", "starting_structure": "a calculated one from the Alexandria database"}, "ground_state": {"method": "r²SCAN+rVV10", "program": "dft", "energy_above_hull_meV_per_atom": 68, "magnetic_order": "none"}, "notes_on_the_results": {"notes": ["Every transition is moved up by 0.52 eV, which makes the least direct gap 3.32 eV, as in HSE06. That is also its band gap.", "The transition across r²SCAN+rVV10's least direct gap, at Γ, is allowed: its Kane energy 2|p|²/m is 7.17 eV, as a mean over polarisations (7.8 across c and 5.9 along c). That is summed over the 3 transitions within about 0.03 eV of the lowest.", "The polarisations' onsets lie close together: their spread, from where one reaches 1 per μm to where all do, is 0.01 eV.", "Up to 10 eV, the mean ε₂, smoothed by 0.1 eV, has 6 peaks, of which the lowest in energy and the most prominent are 3.5 at 4.3 eV, 2.6 at 5.4 eV, 3.6 at 6.7 eV and 3.0 at 7.6 eV.", "Spin–orbit coupling, which is left out, narrows the least direct gap by 0.10 eV, and may move the onsets by as much."]}, "run_times": {"this_property": ["HSE06 single point with band energies (15 atoms, 18 k-points, bands at 1 k-point): 10 s on 16 vCPUs (AMD EPYC).", "r²SCAN+rVV10 single point with independent-particle optics (15 atoms, 36 k-points, 154 bands, k·p interpolation between the k-points): 64 s on 4 vCPUs (Intel Xeon).", "r²SCAN+rVV10 single point with independent-particle optics (15 atoms, 36 k-points, 1 k-point for the optics, 40 empty bands): 57 s on 4 vCPUs (Intel Xeon).", "Together these used 11 vCPU-minutes."]}}